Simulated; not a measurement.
{"formula": "ScVTe2O8", "space_group": "P2_1/c", "property": "orbital make-up of the electronic states", "method": {"name": "r²SCAN+rVV10, with Löwdin's projections of the states", "program": "our DFT code", "known_error": "In our tests on 61 crystals, our DFT code and VASP agreed within 0.05 eV on a centre and 1 point on a share nine times in ten, but another choice of orbitals often changes a share by 10 to 60% of itself, and typically moves a centre by 0.1 eV, or by 0.3 for an early metal's d and 0.7 for a metal's p."}, "notes": ["Our DFT code projects the states on free atoms' orbitals, made orthogonal by Löwdin's method, and our own script averages over energy, so counts and shares are approximate.", "A shell's centre is the mean energy of the middle 80% of its filled states, over all its element's atoms, and its marks are the means around their 10% and 90% points. Its count includes its share of the bonds, so a formally empty shell has one too.", "What a shell has below the lowest energy that is counted, as in the 2s bands of N, O and F, is left out, so its count can be short.", "Energies are from the valence-band top, and states are counted down to −12 eV, or −17 for Te 5s. A shell may have gaps between its marks, so its centre is a mean and needn't be a level. Weight in a distant band can pull a mark far out, and the centre too.", "The shares of the highest filled and the lowest empty state are means over any states that are degenerate with them. Those within 0.3 eV can differ, since a flatter band nearby can outweigh that state.", "The rest of the states lies in shells that aren't named, such as most elements' outer s, or in no orbital, as between the atoms. Most metals' empty p shells aren't projected on, so their neighbours' counts and shares take in part of that weight.", "The d shell of Sc is wide enough to take in part of the neighbours' states, so its weight in the filled states can be too high.", "These states are calculated without spin–orbit coupling, which would split Te 5p.", "The remaining notes are on the crystal's structure and ground state.", "In our tests on thirteen oxides of pentavalent V, the gap in r²SCAN was from 13% narrower than the measured one to 30% wider, and more often wider."], "values": {"filled_shells": {"Sc 3d": {"electrons_per_atom": 1.1, "centre_eV": -2.91, "lower_mark_eV": -5.2, "upper_mark_eV": -1.1}, "V 3d": {"electrons_per_atom": 2.9, "centre_eV": -3.21, "lower_mark_eV": -4.9, "upper_mark_eV": -1.7}, "Te 5s": {"electrons_per_atom": 1.4, "centre_eV": -7.83, "lower_mark_eV": -10.4, "upper_mark_eV": -0.6}, "Te 5p": {"electrons_per_atom": 1.8, "centre_eV": -4.18, "lower_mark_eV": -5.9, "upper_mark_eV": -1.0}, "O 2p": {"electrons_per_atom": 4.9, "centre_eV": -2.45, "lower_mark_eV": -5.2, "upper_mark_eV": -0.7}}, "shares_within_0.3_eV_of_the_valence_band_top_percent": {"O 2p": 72, "Te 5s": 12, "Te 5p": 11, "V 3d": 1, "Sc 3d": 1, "the rest": 3}, "shares_within_0.3_eV_of_the_conduction_band_bottom_percent": {"V 3d": 61, "O 2p": 18, "Te 5p": 12, "Sc 3d": 3, "the rest": 6}, "shares_of_the_highest_filled_state_percent": {"O 2p": 72, "Te 5s": 12, "Te 5p": 11, "V 3d": 1, "Sc 3d": 1, "the rest": 2}, "shares_of_the_lowest_empty_state_percent": {"V 3d": 61, "O 2p": 15, "Te 5p": 14, "Sc 3d": 4, "the rest": 6}}, "structure": {"cell": {"a": 7.786, "b": 5.072, "c": 17.851, "beta": 112.03}, "sites": [["Sc", "4e", 0.0205, 0.2278, 0.1745], ["V", "4e", 0.2891, 0.2091, 0.4273], ["Te", "4e", 0.2059, 0.6551, 0.0663], ["Te", "4e", 0.3505, 0.7389, 0.2798], ["O", "4e", 0.0309, 0.0986, 0.5708], ["O", "4e", 0.1043, 0.0877, 0.904], ["O", "4e", 0.1152, 0.5641, 0.2521], ["O", "4e", 0.2426, 0.5656, 0.8614], ["O", "4e", 0.2621, 0.0359, 0.2156], ["O", "4e", 0.3424, 0.0926, 0.5295], ["O", "4e", 0.3633, 0.5705, 0.1763], ["O", "4e", 0.46, 0.1262, 0.919]], "relaxed_in": "r²SCAN+rVV10", "starting_structure": "a calculated one from the Materials Project"}, "ground_state": {"method": "r²SCAN+rVV10", "program": "our DFT code", "energy_above_hull_meV_per_atom": 0, "magnetic_order": "none"}, "run_times": {"this_property": ["Our DFT code, r²SCAN+rVV10 single point with density of states (48 atoms, 60 k-points, 308-point k-mesh for the density of states): 3.3 min on 16 vCPUs (AMD EPYC)."]}}